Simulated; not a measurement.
{"formula": "NiAu2Bi4", "space_group": "R-3m", "property": "relaxed structure and formation energy", "method": {"name": "r²SCAN+rVV10", "program": "dft", "known_error": "On layered crystals in our tests, it missed measured formation enthalpies by 0.08 eV per atom and volumes by 1.9% on average. Its competing phases and elements may have used any of our builds. Put on one zero, their energies agreed within 0.13 meV per atom in nine of ten, but about one magnetic run in fifty ended in another state."}, "notes": ["The values with spin–orbit coupling rest on a further run, with no atom moved. All the others leave it out. In our tests on four compounds of Pb, formation energies lay 0.12 eV per atom below measured enthalpies on average without the coupling, and 0.03 below with it.", "The hull is built from a list of measured and predicted phases of these elements, in the same method. Most of those were relaxed by a learned potential and then loosely by DFT, which in a few left the potential's cell as it was.", "In our tests the cohesive energies of 22 transition metals missed by 0.4 eV per atom on average, and a compound carries its elements' errors in proportion.", "Without spin–orbit coupling, which lowers free atoms of Tl, Pb, Bi and Po, the cohesive energy is too high.", "The states at the Fermi level are averaged over about 0.1 eV.", "A label such as Bi1 counts that element's sites, in the structure's order.", "The formation energy is relative to ferromagnetic fcc Ni, fcc Au and rhombohedral Bi.", "Our list of phases has no other structure of this formula, so none was compared."], "structure": {"cell": {"a": 4.196, "c": 34.09}, "sites": [["Ni", "3a", 0, 0, 0], ["Au", "6c", 0, 0, 0.0836], ["Bi", "6c", 0, 0, 0.2036], ["Bi", "6c", 0, 0, 0.3692]], "relaxed_in": "r²SCAN+rVV10", "before_relaxation": {"source": "a calculated one from the Alexandria database", "space_group": "R-3m", "cell": {"a": 4.25, "c": 34.891}, "sites": [["Ni", "3a", 0, 0, 0], ["Au", "6c", 0, 0, 0.0836], ["Bi", "6c", 0, 0, 0.2038], ["Bi", "6c", 0, 0, 0.3691]]}}, "values": {"formation_energy_eV_per_atom": 0.049, "energy_above_hull_meV_per_atom": 52, "cohesive_energy_eV_per_atom": 3.2, "band_gap_eV": 0.0, "states_at_fermi_level_per_eV_per_atom": 0.52, "unenhanced_sommerfeld_coefficient_mJ_per_K2_per_mol_of_atoms": 1.22, "density_g_per_cm3": 12.35, "volume_Å3_per_atom": 24.75, "magnetic_order": "none", "formation_energy_with_spin_orbit_eV_per_atom": 0.071, "band_gap_with_spin_orbit_eV": 0.0, "states_at_fermi_level_with_spin_orbit_per_eV_per_atom": 0.48, "dimensions_of_bonding": 2, "is_polar": false, "nearest_neighbours_Å": {"Ni–Bi": 2.71, "Ni–Au": 2.85, "Au–Bi": 2.89}, "neighbours": {"Ni": "6 Bi at 2.71 Å and 2 Au at 2.85 Å", "Au": "1 Ni at 2.85 Å and 6 Bi (3 at 2.89 and 3 at 2.92 Å)", "Bi1": "3 Au at 2.89 Å [trigonal pyramid]", "Bi2": "3 Ni at 2.71 Å and 3 Au at 2.92 Å"}, "shortest_distances_of_other_pairs_Å": {"Bi–Bi": 3.44}, "lowest_mixture_of_other_formulas": [{"formula": "AuBi", "space_group": "P6_3/mmc", "share_of_atoms": 0.571, "formation_energy_eV_per_atom": -0.004, "structure_is_from": "Alexandria"}, {"formula": "NiBi2", "space_group": "Pnnm", "share_of_atoms": 0.429, "formation_energy_eV_per_atom": -0.003, "structure_is_by_analogy": true}], "energy_above_that_mixture_meV_per_atom": 52}, "notes_on_the_results": {"notes": ["DFT reaches this structure both by itself and after a learned potential has taken the relaxation's first steps. No distortion of lower symmetry was looked for, except any that an order of spins or orbitals brings, so the crystal may be unstable against one.", "The strongest bonds, judged by their lengths, form layers, and the shortest contact between those is Bi–Bi at 3.49 Å.", "No lower state came from starting with parallel or opposed spins."]}, "run_times": {"relaxation_and_ground_state": ["The learned potential PET-OMat, first guess at the structure, which DFT may not use (7 atoms): 8 s on 4 vCPUs (Intel Xeon).", "r²SCAN+rVV10 single point, 8 runs (7 atoms): from 9 s (242 k-points, light settings) to 15 s (196 k-points, spin-polarised, light settings) on 4 vCPUs (AMD EPYC), summing to 87 s.", "r²SCAN+rVV10 single point, 3 runs (14 atoms, spin-polarised, light settings): from 12 s (121 k-points) to 18 s (196 k-points) on 16 vCPUs (AMD EPYC), summing to 43 s.", "r²SCAN+rVV10 relaxation, 3 runs (7 atoms): from 7 s (338 k-points, 2 steps) to 17 s (675 k-points, 6 steps) on 16 vCPUs (AMD EPYC), summing to 34 s.", "r²SCAN+rVV10 relaxation (7 atoms, 100 k-points, 5 steps): 13 s on 4 vCPUs (AMD EPYC).", "r²SCAN+rVV10 single point with band energies (7 atoms, 338 k-points, bands at 144 k-points): 12 s on 16 vCPUs (AMD EPYC).", "r²SCAN+rVV10 single point with density of states (7 atoms, 98 k-points, 784-point k-mesh for the density of states): 14 s on 4 vCPUs (AMD EPYC).", "r²SCAN+rVV10+SOC single point with density of states (7 atoms, 98 k-points, 784-point k-mesh for the density of states): 18 s on 16 vCPUs (AMD EPYC).", "Together these used 37 vCPU-minutes."]}}